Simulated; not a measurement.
{"formula": "TiCuGe2", "space_group": "P4/nmm", "property": "electric field gradients and quadrupole couplings", "method": {"name": "r²SCAN", "program": "dft", "known_error": "In our tests on 74 crystals, 83 quadrupole couplings of various elements lay typically 10% from the measured ones, and within 25% four times in five, though small ones can be far off."}, "notes": ["The gradients are for atoms at rest. Vzz is the tensor's principal value of largest size. A coupling is the size of eQVzz/h, for the isotope's tabulated quadrupole moment Q (Stone, IAEA, INDC(NDS)-0833, 2021). A site's number counts its element's sites in the structure's order."], "caution": "Some of these results are doubtful; see the notes after them.", "structure": {"origin_choice": 2, "cell": {"a": 3.676, "c": 8.796}, "sites": [["Ti", "2c", 0.25, 0.25, 0.2662], ["Cu", "2a", 0.75, 0.25, 0], ["Ge", "2b", 0.75, 0.25, 0.5], ["Ge", "2c", 0.25, 0.25, 0.814]], "relaxed_in": "r²SCAN", "starting_structure": "a calculated one from the Alexandria database"}, "values": {"sites": {"Ti": {"Vzz_1e21_V_per_m2": -0.53, "asymmetry": 0.0, "isotope": "49Ti", "quadrupole_coupling_size_MHz": 3.18, "highest_NQR_line_MHz": 0.682}, "Cu": {"Vzz_1e21_V_per_m2": 1.09, "asymmetry": 0.0, "Vzz_axis": "along c", "isotope": "63Cu", "quadrupole_coupling_size_MHz": 5.82, "highest_NQR_line_MHz": 2.91}, "Ge1": {"Vzz_1e21_V_per_m2": -9.01, "asymmetry": 0.0, "isotope": "73Ge", "quadrupole_coupling_size_MHz": 42.7, "highest_NQR_line_MHz": 7.11}, "Ge2": {"Vzz_1e21_V_per_m2": 10.1, "asymmetry": 0.0, "isotope": "73Ge", "quadrupole_coupling_size_MHz": 47.7, "highest_NQR_line_MHz": 7.94}}}, "ground_state": {"method": "r²SCAN", "program": "dft", "energy_above_hull_meV_per_atom": 21, "magnetic_order": "none"}, "notes_on_the_results": {"notes": ["By Löwdin's projections, Cu's d orbitals hold 9.71 electrons, and dxy + dx²−y² − (dxz + dyz)/2 − dz² is +0.03, with z along the axis of Vzz. These counts move charge from anions to cations, so they compare only between sites with like neighbours, and to about 0.03 electron. A positive imbalance makes Vzz more positive, but uneven p orbitals, which aren't counted, often outweigh it.", "At Ti, Ge1 and Ge2, a coarser mesh of k-points may change the gradient by up to a quarter, or by 0.04 × 10²¹ V/m² where it is small."]}, "run_times": {"this_property": ["r²SCAN single point with electric field gradients (8 atoms, 3,388 k-points): 21 s on 16 vCPUs (AMD EPYC).", "r²SCAN single point with electric field gradients (8 atoms, 1,440 k-points): 24 s on 4 vCPUs (AMD EPYC).", "r²SCAN single point (8 atoms, 726 k-points): 18 s on 4 vCPUs (AMD EPYC).", "Together these used 8.4 vCPU-minutes."]}}